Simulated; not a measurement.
{"formula": "Te", "space_group": "R-3", "property": "point defect", "of": {"defect": "interstitial H"}, "method": {"name": "r²SCAN+rVV10 supercell at one k-point, searched from several starting structures in PBEsol, corrected for its size, and set against HSE06's band edges", "program": "VASP 6.6.1, with our DFT code for the band edges and the permittivity, and pydefect 0.10.1 for the correction"}, "notes": ["Charges from +1 to −1 were calculated, in a supercell of 48 atoms whose images lie 12.2 Å apart. There, at one mean-value k-point, away from Γ, VASP relaxed ten defect structures with PBEsol, and then, with r²SCAN+rVV10, the best at each charge that the defect held. A relaxation stops, often at its first step in the second functional, once it is predicted to gain under 4 meV more in the first or 8 meV in the second, and that gain is counted. One that runs out of steps may have up to 50 meV left. The size correction (after Kumagai and Oba) uses a static permittivity of 20 to 68 by axis.", "H₂ is taken as no richer than at 1000 K and 1 bar, and all else is at 0 K.", "Only the nearest neighbours are listed, so longer bonds may be left out.", "The remaining notes are on the crystal's structure and ground state.", "Without spin–orbit coupling, a narrow gap in r²SCAN+rVV10 of a compound of Sb, Te, Hg or Tl can be too wide as well as too narrow."], "values": {"host_band_gap_eV": 0.89, "stable_charges": [1, -1], "transition_levels": [{"charges": "+1/-1", "above_valence_band_eV": 0.51, "below_conduction_band_eV": 0.39}], "formation_energy_with_fermi_level_at_valence_band_top_eV": {"+1": 1.0, "-1": 2.01}, "formation_energy_with_fermi_level_in_mid_gap_eV": 1.45, "growth_for_these_energies": {"favours_the_defect": "most", "chemical_potentials_from_elements_at_0_K_eV": {"H": -0.71}, "in_equilibrium_with": ["H₂ gas at 1000 K and 1 bar"]}}, "structure": {"cell": {"a": 12.228, "c": 4.813}, "sites": [["Te", "18f", 0.0377, 0.2191, 0.1476]], "relaxed_in": "r²SCAN+rVV10", "starting_structure": "a calculated one from the Alexandria database"}, "ground_state": {"method": "r²SCAN+rVV10", "program": "our DFT code", "energy_above_hull_meV_per_atom": 27, "magnetic_order": "none"}, "notes_on_the_results": {"notes": ["Aligned by the mean electrostatic potential, HSE06's valence-band top lies 0.19 eV below r²SCAN+rVV10's, and its conduction-band bottom 0.13 eV above r²SCAN+rVV10's, whose gap is 0.58 eV with the supercell's settings. These values leave out spin–orbit coupling, which narrows the ground state's gap by 0.02 eV. Unless it is said below, a deep level stays put while those edges move, so its depth changes by that edge's shift.", "The level (+1/−1) takes more than one electron at once (negative U), and there the charge 0 lies 0.38 eV higher by a hydrogen-like estimate.", "At a charge of +1, it has 1 Te at 1.71 Å. At a charge of −1, it has 1 Te at 1.78 Å, and one Te atom has moved 0.8 Å away from it.", "H is bonded at −1 as it is at +1, so it isn't a hydride there, and the two electrons are on the host.", "The remaining notes are on the crystal's structure and ground state.", "The crystal lies 27 meV per atom above another structure of this formula, a measured one (COD 9008580) in space group P3_221, whose strongest bonds, judged by their lengths, form chains."], "on_the_method": {"known_error": "This sort of defect wasn't checked systematically, but donors' levels deeper than 0.1 eV were 0.4 eV from measured ones on average, and anion vacancies' 0.6 eV; formation energies were 0.5 eV off for Schottky and Frenkel pairs, nearly all in halides, and a like calculation of neutral oxygen vacancies was 0.8 eV off."}}, "run_times": {"this_property": ["Our DFT code, r²SCAN single point, 2 runs (6 atoms): 6 s (54 k-points) and 9 s (200 k-points) on 4 vCPUs (AMD EPYC).", "Our DFT code, r²SCAN single point with band energies, 6 runs (6 atoms, 112 k-points): from 7 s (bands at 23 k-points) to 18 s (bands at 135 k-points) on 4 vCPUs (AMD EPYC), summing to 63 s.", "Our DFT code, HSE06 single point with band energies (6 atoms, 112 k-points, bands at 12 k-points): 2.9 min on 16 vCPUs (AMD EPYC).", "Our DFT code, r²SCAN single point with band energies (6 atoms, 112 k-points, bands at 4 k-points): 7 s on 4 vCPUs (AMD EPYC).", "Our DFT code, r²SCAN DFPT Γ-point phonons, permittivity and Born charges with their ground state (6 atoms, 200 k-points, 2,048-point k-mesh for the density and further k-points of its own for the field's response): 2.1 min on 16 vCPUs (AMD EPYC).", "pydefect, finite-size charge corrections, 10 runs: 1 to 2 s each on 4 vCPUs (Intel Xeon), summing to 19 s.", "Its runs, timed or not, include those on the perfect crystal, and any on an element, but not those behind its hull of competing phases."]}}